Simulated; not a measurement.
{"formula": "Cs2RbNp2O7", "space_group": "P2_1", "property": "magnetic ground state among collinear orders", "method": {"name": "r²SCAN", "program": "dft", "known_error": "On compounds of Ce, Yb and the actinides in our tests, it told rightly whether a magnet has a net moment or is an antiferromagnet in 29 of 41, and gave moments to 30 of 43 that have no magnetic order."}, "notes": ["The moments are spins alone, and a site's is that within a sphere whose radius is about 0.4 of its atom's shortest bond.", "A label such as Np2 counts that element's sites, in the structure's order.", "A partly filled 5f shell has several states in r²SCAN, and a calculation can end in one that is up to 0.1 eV per atom above the lowest, with another gap and another ranking of the magnetic orders. An order of the 5f electrons can distort a crystal far more here than it really does: in our tests it strained a cubic one by 3.5%.", "The moments on neptunium are the spins alone, without the orbital moment, which opposes the spin and is usually as large or larger. The real moments on neptunium, and their order, may be quite different, or they may vanish.", "r²SCAN puts the filled 5f levels of neptunium too high and the empty ones too low, so the real gap may be much wider than r²SCAN's, as it was by 1.5 to 2 eV in our tests of three dioxides."], "caution": "Some of these results are doubtful; see the notes after them.", "values": {"magnetic_order": "antiferromagnetic", "kind_of_order_is_decided_in_this_method": true, "net_moment_μB_per_formula_unit": 0.0, "site_moments_μB": {"Np2": [1.62, -1.62], "Np1": [1.05, -1.05], "O4": [0.05, -0.05], "O7": [0.1, -0.1], "O1": [0.06, -0.06], "O3": [0.05, -0.05], "O6": [0.05, -0.05], "O2": [0.05, -0.05], "O5": [0.05, -0.05]}, "list_of_orders": [{"order": "the ground state's order (spins opposed in all of the Np1–Np2 pairs at 4.30 Å, none at 4.36 Å and all of the Np1–Np1 pairs at 8.11 Å)", "energy_meV_per_magnetic_atom": -6.8}, {"order": "spins opposed in all of the Np1–Np2 pairs at 4.30 Å, none at 4.36 Å and none of the Np1–Np1 pairs at 8.11 Å", "energy_meV_per_magnetic_atom": -6.7}, {"order": "spins opposed in all of the Np1–Np2 pairs at 4.30 Å, half at 4.36 Å and none of the Np1–Np1 pairs at 8.11 Å", "energy_meV_per_magnetic_atom": -5.3}, {"order": "spins opposed in all of the Np1–Np2 pairs at 4.30 Å, all at 4.36 Å and none of the Np1–Np1 pairs at 8.11 Å", "energy_meV_per_magnetic_atom": -2.2}, {"order": "parallel spins", "energy_meV_per_magnetic_atom": 0}]}, "structure": {"cell": {"a": 6.158, "b": 6.162, "c": 12.239, "beta": 104.46}, "sites": [["Cs", "2a", 0.0584, 0, 0.1178], ["Cs", "2a", 0.4407, 0.0002, 0.8806], ["Rb", "2a", 0.2499, 0.0016, 0.4999], ["Np", "2a", 0.1578, 0.5011, 0.3166], ["Np", "2a", 0.3402, 0.5011, 0.6796], ["O", "2a", 0.0744, 0.4993, 0.1503], ["O", "2a", 0.0779, 0.2378, 0.6801], ["O", "2a", 0.0786, 0.763, 0.6792], ["O", "2a", 0.2549, 0.5035, 0.5116], ["O", "2a", 0.397, 0.2641, 0.3205], ["O", "2a", 0.3979, 0.739, 0.3197], ["O", "2a", 0.4221, 0.4985, 0.8403]], "relaxed_in": "r²SCAN", "starting_structure": "a calculated one from the Alexandria database"}, "ground_state": {"method": "r²SCAN", "program": "dft", "energy_above_hull_meV_per_atom": null}, "notes_on_the_results": {"notes": ["By their coarse meshes of k-points, the list's energies can be several meV off.", "The crystal's structure is within 0.1 Å of space group Cmcm.", "The crystal's relaxation began in space group I4/mmm with 12 atoms in the primitive cell, and didn't keep that symmetry.", "Spins are opposed in all of the Np1–Np2 pairs at 4.30 Å and in none at 4.36 Å. The spins form alternating (001) layers, 4.3 to 7.5 Å apart. The pairs that O bridges at over 140° are Np–O–Np at 4.30 Å (179°), all opposed; and Np–O–Np at 4.36 Å (179°), all parallel.", "This is the lowest state found from 20 collinear starts. The list's distances and energies, per Np, are from rougher runs with fewer k-points, on the structure relaxed from parallel spins. With the two compared states relaxed and with the full k-points, this state lies 6.8 meV per Np below parallel spins. The list leaves out further states, from −5.3 up.", "The f electrons can settle in several states here, and a plain start needn't reach the lowest. So after a first relaxation and search of the magnetic orders, the DFT code searched for it, on coarse settings and with no symmetry imposed. The r²SCAN structure and order were then found again, starting from that search's orbitals, which may have less symmetry than the structure that is given. A lower state may still exist, as in a larger cell. The starts and orders that this record tells of are the second search's. Each search of the orbitals was also tried with a negligible U, of 10⁻⁶ eV, which can change where it ends. The crystal isn't compared with competing phases, since their orbitals weren't searched in that way. The ground state wasn't run with spin–orbit coupling, since such a run can't be started from chosen orbitals here."]}}